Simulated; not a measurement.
{"formula": "Ca5FePb3", "space_group": "P6_3/mcm", "property": "Bader charges", "method": {"name": "r²SCAN, with Bader's analysis of the density", "program": "our DFT code", "known_error": "In our tests on over 100 crystals, our DFT code's and VASP's mean charges of an element differed by 0.01 e in the median, and by about 0.3 e at most, in perchlorates, where our DFT code's match a calculation with all the electrons."}, "notes": ["A Bader charge is not an oxidation state: in a salt it's usually smaller, and in an alloy it also counts how the atoms share the space.", "Our own script averages the atoms' charges, and gives any maximum of the density on a bond between two like atoms of a non-metal or metalloid to those atoms.", "Electrons between the atoms, as in an electride, count as an atom's unless the density has a maximum there.", "The values leave out spin–orbit coupling.", "The remaining notes are on the crystal's structure and ground state.", "r²SCAN puts the magnetic metals Cr, Fe and Co too low in energy beside many of their compounds, so one that has been made can seem unstable, most of all where that element is among its competing phases.", "r²SCAN can give a metal moments that are too large, or that the real one lacks, and can choose the wrong order."], "caution": "The crystal's structure or ground state is in some doubt; see the notes after the results.", "structure": {"cell": {"a": 9.454, "c": 6.814}, "sites": [["Ca", "4d", "1/3", "2/3", 0], ["Ca", "6g", 0.2782, 0, 0.25], ["Fe", "2b", 0, 0, 0], ["Pb", "6g", 0.625, 0, 0.25]], "relaxed_in": "r²SCAN", "starting_structure": "a calculated one from the Materials Project"}, "values": {"mean_charges_e": {"Ca": 1.31, "Fe": -0.75, "Pb": -1.94}, "mean_basin_volumes_Å3": {"Ca": 15.9, "Fe": 31.2, "Pb": 51.1}}, "ground_state": {"method": "r²SCAN", "program": "our DFT code", "energy_above_hull_meV_per_atom": 245, "magnetic_order": "antiferromagnetic"}, "notes_on_the_results": {"notes": ["The remaining notes are on the crystal's structure and ground state.", "In its magnetic order, a distortion shifts atoms by up to 0.01 Å, which is averaged out in the structure that is given."]}, "run_times": {"this_property": ["Our DFT code, r²SCAN single point with Bader charges (36 atoms, 108 k-points, spin-polarised): 3.0 min on 16 vCPUs (AMD EPYC)."]}}